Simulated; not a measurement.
{"formula": "Ca5TaN5", "space_group": "Pbcm", "property": "band gap under pressure", "method": {"name": "r²SCAN, from cells of slightly less and more volume with the shape and atoms relaxed, at 0 K", "program": "dft", "known_error": "In our tests of r²SCAN on nine mostly stiff crystals without moments, the gap's dE/d ln V was on average 1.0 eV from the measured one and its dE/dP 7 meV per GPa, though a soft crystal's error per GPa can be many times that."}, "notes": ["The slopes leave out spin–orbit coupling, which can change them.", "The remaining notes are on the crystal's structure and ground state.", "The gap in r²SCAN is typically 20 to 30% too narrow, by our tests."], "values": {"gap_slope_with_pressure_meV_per_GPa": 16.1, "gap_slope_with_log_volume_eV": -1.5, "least_direct_gap_slope_with_log_volume_eV": -1.13, "hydrostatic_bulk_modulus_GPa": 93.3}, "structure": {"cell": {"a": 6.134, "b": 16.931, "c": 6.88}, "sites": [["Ca", "4c", 0.0287, 0.25, 0], ["Ca", "4d", 0.177, 0.0806, 0.25], ["Ca", "4d", 0.4966, 0.2351, 0.25], ["Ca", "8e", 0.3099, 0.5798, 0.0059], ["Ta", "4d", 0.2601, 0.4066, 0.25], ["N", "4d", 0.0403, 0.9431, 0.25], ["N", "4d", 0.1517, 0.676, 0.25], ["N", "4d", 0.4635, 0.4935, 0.25], ["N", "8e", 0.3423, 0.1569, 0.5221]], "relaxed_in": "r²SCAN", "starting_structure": "a guess, made by putting other elements into another crystal's structure, and relaxing or resizing it with learned potentials"}, "ground_state": {"method": "r²SCAN", "program": "dft", "energy_above_hull_meV_per_atom": 0, "band_gap_eV": 1.98, "band_gap_with_spin_orbit_eV": 1.98, "magnetic_order": "none"}, "notes_on_the_results": {"notes": ["With 2% less and more volume (steps of 0.02 in ln V), and the shape and atoms relaxed, the pressure changes by +1.98 and −1.75 GPa, which is a bulk modulus of 93.3 GPa. Each 1% of volume changes a by 0.38%, b by 0.36% and c by 0.26%.", "The r²SCAN gap changes by +31 meV when squeezed and by −29 meV when stretched, so dE/d ln V is −1.50 eV and dE/dP is 16.1 meV per GPa.", "The least direct gap changes by +23 meV when squeezed and by −22 meV when stretched, so its dE/d ln V is −1.13 eV and its dE/dP is 12.1 meV per GPa."]}, "run_times": {"this_property": ["r²SCAN relaxation in a fixed cell, 8 runs (44 atoms, 60 k-points): from 26 s (3 steps) to 54 s (6 steps) on 16 vCPUs (AMD EPYC), summing to 5.3 min.", "r²SCAN single point with band energies, 3 runs (44 atoms, 18 k-points, bands at 27 k-points): 18 to 53 s each on 16 vCPUs, summing to 93 s.", "Together these used 1.8 vCPU-hours."]}}